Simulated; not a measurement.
{"series": "S in place of the As on the dangling bonds in a stack of Al₂O₃ on As-terminated In₀.₅Ga₀.₅As(001)", "what_changes": "the site", "about": "These values are gathered from the members' own records, and the series may have further members that aren't given here. A pair of members is compared in the methods that have both. The methods disagree on it if two put it in opposite orders, each by more than any stated margin, and it's otherwise too close to tell if one is within that margin. Signs are counted likewise. A percentage is null where the mean size is within the margin. Agreement between methods doesn't show that they're right.", "quantities": [{"quantity": "the energy that passivation takes up, in eV, with atoms exchanged with their elements and the Fermi level at mid-gap in In₀.₅Ga₀.₅As", "methods_and_checks": ["Plane-wave PAW DFT, with waves that fade out about a cutoff of 510 eV and end at 561, the one k-point (¼, ¼, ¼) and 0.01 eV of Gaussian smearing. The meta-GGA r²SCAN and the screened hybrid HSE06 each relaxed all the atoms, at a fixed lattice. The learned potential PET-MAD proposed the forms. Each defect is in its lowest held charge, and a group such as OH is whole unless a note says otherwise. A layer's band edges are calculated apart, in the same functional on a k-mesh, and lined up by the potential at its inner atoms. They are the bulk material's, and lack a thin layer's confinement, though a monolayer's are those of the lone sheet. A crystal's have r²SCAN's shift from spin–orbit coupling, which nothing else has, and a glass's lie in the tails of its bands. Against 10 measured activation energies of H₂'s reaction with dangling bonds and of the H's loss, with zero-point terms, HSE06 was 0.35 eV off on average (16% of their size). That missed our marks, but beat predicting no change between like cases. The others' mean misses were: HISS 0.36 eV (17%), r²SCAN 0.39 eV (18%). At the Si and Ge of a channel, its barriers counted from H₂ in the gas were on average 0.33 eV too low (21%), and its energies to free an H atom 0.48 eV too high (18%). Some of the measured barriers count from H₂ dissolved in the oxide, which could move that first error by 0.1 eV (6%) either way. Those are all in Si, SiGe, SiC or SiO₂, and no other material's, passivant's or step's energy was checked. r²SCAN's anharmonic X–H stretches were on average 2.6% from 12 measured ones, some of them on free surfaces. That failed our check, as it did no better between like cases than predicting no change. Against 10 measured levels of dangling bonds at Si and SiC under SiO₂, HSE06 was 0.58 eV off on average (28% of the gap). That failed our check, as it did no better between like cases than predicting no change. On Si its +1/0 levels were on average 0.31 eV too low (28%), and its 0/−1 levels 0.13 eV too high (12%). On SiC those of a C adatom over a second-layer C, which may not be the measured centre, were 2.01 eV too high (62%). Against 46 measured levels of main-group defects in bulk crystals, placed in the middle of such stacks' channels, HSE06 gave a value for 43, and was 0.13 eV off on average (7% of the gap). That missed our marks, but beat predicting no change between like cases. Against 24 measured levels of transition metals placed likewise, HSE06 was 0.18 eV off on average (13% of the gap). That passed our check. Against 9 measured levels in insulators, which are less surely assigned, HSE06 gave a value for 7, and was 0.54 eV off on average (8% of the insulator's calculated gap), mostly too low. That missed our marks, but beat predicting no change between like cases. Against 36 measured valence offsets at insulators, HSE06 was 0.73 eV off on average (36% of their size), mostly too low. That missed our marks, but beat predicting no change between like cases. HSE06's isotropic hyperfine couplings were a median of 22% from 9 measured ones. That missed our marks, but beat predicting no change between like cases. For Al₂O₃ on As-terminated In₀.₅Ga₀.₅As(001), the HSE06 barrier for holes from In₀.₅Ga₀.₅As into amorphous Al₂O₃, as a mean over its interfaces, is 1.17 eV (44%) over one laboratory's measurement. For Al₂O₃ on As-terminated In₀.₅Ga₀.₅As(001), the HSE06 barrier for electrons from the valence edge of In₀.₅Ga₀.₅As into amorphous Al₂O₃, as a mean over its interfaces, is 1.76 eV (52%) under the median of 2 laboratories' measurements. On Al₂O₃ on As-terminated In₀.₅Ga₀.₅As(001): Its faces' As was allowed to bond to the film's metal but not to O, which sets a large dipole. Seven As atoms there are threefold. In HSE06 the film's bands, and probably its defects' levels with them, lie 1.7 eV lower against the channel than on a cation-terminated (001) face, and the barrier for electrons is 1.1 eV in place of 2.8. Measured barriers are nearer the latter."], "members": [{"member": "a dangling bond on As, backed by one Al, one Ga and one In, at H106, 1.1 Å into the In₀.₅Ga₀.₅As from interface 1, the upper As-terminated (001) face of In₀.₅Ga₀.₅As under Al₂O₃", "note": "At mid-gap HSE06 has the charge +1 when bare, and 0 with the passivant.", "HSE06": -1.24, "HISS": -1.28, "r²SCAN": -1.35}, {"member": "a dangling bond on As, backed by one Al, one Ga and one In, at H107, 0.8 Å into the In₀.₅Ga₀.₅As from interface 2, the lower As-terminated (001) face of In₀.₅Ga₀.₅As under Al₂O₃", "note": "At mid-gap HSE06 has the charge +1 when bare, and 0 with the passivant. Bare: In HSE06's charge +1 every held start rebonded, so that the defect left the site at which it was made, or spread into the glass. A level to a charge that stayed includes that rearrangement, which needn't be undone when the carrier returns. ", "HSE06": -0.95, "HISS": -1.03, "r²SCAN": -1.11}, {"member": "a dangling bond on As, backed by one As, one Ga and one In, at H105, 0.9 Å into the In₀.₅Ga₀.₅As from interface 1, the upper As-terminated (001) face of In₀.₅Ga₀.₅As under Al₂O₃", "note": "At mid-gap HSE06 has the charge −1 when bare, and 0 with the passivant. Bare: In r²SCAN the search found a lower electronic state for charge +1, whose energy is given without a relaxation of its own. With the passivant: In HSE06's charge −2 the stack has rebonded well beyond the defect, and an atom over 5 Å away has moved by over 1 Å. Its energy and levels include that rearrangement.", "HSE06": -0.95, "HISS": -0.95, "r²SCAN": -0.89}, {"member": "a dangling bond on As, backed by one As, one Ga and one In, at H108, 1.3 Å into the In₀.₅Ga₀.₅As from interface 2, the lower As-terminated (001) face of In₀.₅Ga₀.₅As under Al₂O₃", "note": "At mid-gap HSE06 has the charge −1 when bare, and 0 with the passivant. Bare: In HSE06's charge +1 every held start rebonded, so that the defect left the site at which it was made, or spread into the glass. A level to a charge that stayed includes that rearrangement, which needn't be undone when the carrier returns.", "HSE06": -0.74, "HISS": -0.69, "r²SCAN": -0.68}], "agreement": {"margin": 0.05, "all methods": {"on_each_member's_sign": {"agree": 4, "disagree": 0}, "on_each_pair's_order": {"agree": 5, "disagree": 0, "too_close_to_tell": 1}}, "HISS against HSE06": {"on_each_member's_sign": {"agree": 4, "disagree": 0}, "on_each_pair's_order": {"agree": 5, "disagree": 0, "too_close_to_tell": 1}, "mean_difference": -0.0175, "mean_absolute_difference_as_percent_of_the_mean_size": 4.4, "mean_absolute_difference_in_changes_between_members_as_percent_of_their_mean_size": 28.7}, "r²SCAN against HSE06": {"on_each_member's_sign": {"agree": 4, "disagree": 0}, "on_each_pair's_order": {"agree": 5, "disagree": 0, "too_close_to_tell": 1}, "mean_difference": -0.0375, "mean_absolute_difference_as_percent_of_the_mean_size": 10.1, "mean_absolute_difference_in_changes_between_members_as_percent_of_their_mean_size": 55.3}}}, {"quantity": "the level 0/−1 with the passivant, in eV over the valence edge of In₀.₅Ga₀.₅As", "methods_and_checks": ["Plane-wave PAW DFT, with waves that fade out about a cutoff of 510 eV and end at 561, the one k-point (¼, ¼, ¼) and 0.01 eV of Gaussian smearing. The meta-GGA r²SCAN and the screened hybrid HSE06 each relaxed all the atoms, at a fixed lattice. The learned potential PET-MAD proposed the forms. Each defect is in its lowest held charge, and a group such as OH is whole unless a note says otherwise. A layer's band edges are calculated apart, in the same functional on a k-mesh, and lined up by the potential at its inner atoms. They are the bulk material's, and lack a thin layer's confinement, though a monolayer's are those of the lone sheet. A crystal's have r²SCAN's shift from spin–orbit coupling, which nothing else has, and a glass's lie in the tails of its bands. Against 10 measured activation energies of H₂'s reaction with dangling bonds and of the H's loss, with zero-point terms, HSE06 was 0.35 eV off on average (16% of their size). That missed our marks, but beat predicting no change between like cases. The others' mean misses were: HISS 0.36 eV (17%), r²SCAN 0.39 eV (18%). At the Si and Ge of a channel, its barriers counted from H₂ in the gas were on average 0.33 eV too low (21%), and its energies to free an H atom 0.48 eV too high (18%). Some of the measured barriers count from H₂ dissolved in the oxide, which could move that first error by 0.1 eV (6%) either way. Those are all in Si, SiGe, SiC or SiO₂, and no other material's, passivant's or step's energy was checked. r²SCAN's anharmonic X–H stretches were on average 2.6% from 12 measured ones, some of them on free surfaces. That failed our check, as it did no better between like cases than predicting no change. Against 10 measured levels of dangling bonds at Si and SiC under SiO₂, HSE06 was 0.58 eV off on average (28% of the gap). That failed our check, as it did no better between like cases than predicting no change. On Si its +1/0 levels were on average 0.31 eV too low (28%), and its 0/−1 levels 0.13 eV too high (12%). On SiC those of a C adatom over a second-layer C, which may not be the measured centre, were 2.01 eV too high (62%). Against 46 measured levels of main-group defects in bulk crystals, placed in the middle of such stacks' channels, HSE06 gave a value for 43, and was 0.13 eV off on average (7% of the gap). That missed our marks, but beat predicting no change between like cases. Against 24 measured levels of transition metals placed likewise, HSE06 was 0.18 eV off on average (13% of the gap). That passed our check. Against 9 measured levels in insulators, which are less surely assigned, HSE06 gave a value for 7, and was 0.54 eV off on average (8% of the insulator's calculated gap), mostly too low. That missed our marks, but beat predicting no change between like cases. Against 36 measured valence offsets at insulators, HSE06 was 0.73 eV off on average (36% of their size), mostly too low. That missed our marks, but beat predicting no change between like cases. HSE06's isotropic hyperfine couplings were a median of 22% from 9 measured ones. That missed our marks, but beat predicting no change between like cases. For Al₂O₃ on As-terminated In₀.₅Ga₀.₅As(001), the HSE06 barrier for holes from In₀.₅Ga₀.₅As into amorphous Al₂O₃, as a mean over its interfaces, is 1.17 eV (44%) over one laboratory's measurement. For Al₂O₃ on As-terminated In₀.₅Ga₀.₅As(001), the HSE06 barrier for electrons from the valence edge of In₀.₅Ga₀.₅As into amorphous Al₂O₃, as a mean over its interfaces, is 1.76 eV (52%) under the median of 2 laboratories' measurements. On Al₂O₃ on As-terminated In₀.₅Ga₀.₅As(001): Its faces' As was allowed to bond to the film's metal but not to O, which sets a large dipole. Seven As atoms there are threefold. In HSE06 the film's bands, and probably its defects' levels with them, lie 1.7 eV lower against the channel than on a cation-terminated (001) face, and the barrier for electrons is 1.1 eV in place of 2.8. Measured barriers are nearer the latter."], "members": [{"member": "a dangling bond on As, backed by one As, one Ga and one In, at H105, 0.9 Å into the In₀.₅Ga₀.₅As from interface 1, the upper As-terminated (001) face of In₀.₅Ga₀.₅As under Al₂O₃", "note": "In HSE06 these two charges are never the lowest together. Bare: In r²SCAN the search found a lower electronic state for charge +1, whose energy is given without a relaxation of its own. With the passivant: In HSE06's charge −2 the stack has rebonded well beyond the defect, and an atom over 5 Å away has moved by over 1 Å. Its energy and levels include that rearrangement.", "HSE06": 0.78, "HISS": 0.84, "TASK": 0.45, "r²SCAN": 0.46}, {"member": "a dangling bond on As, backed by one As, one Ga and one In, at H108, 1.3 Å into the In₀.₅Ga₀.₅As from interface 2, the lower As-terminated (001) face of In₀.₅Ga₀.₅As under Al₂O₃", "note": "In HSE06 these two charges are never the lowest together. Bare: In HSE06's charge +1 every held start rebonded, so that the defect left the site at which it was made, or spread into the glass. A level to a charge that stayed includes that rearrangement, which needn't be undone when the carrier returns.", "HSE06": 0.85, "HISS": 0.9, "r²SCAN": 0.52}]}, {"quantity": "the level 0/−2 with the passivant, in eV over the valence edge of In₀.₅Ga₀.₅As", "methods_and_checks": ["Plane-wave PAW DFT, with waves that fade out about a cutoff of 510 eV and end at 561, the one k-point (¼, ¼, ¼) and 0.01 eV of Gaussian smearing. The meta-GGA r²SCAN and the screened hybrid HSE06 each relaxed all the atoms, at a fixed lattice. The learned potential PET-MAD proposed the forms. Each defect is in its lowest held charge, and a group such as OH is whole unless a note says otherwise. A layer's band edges are calculated apart, in the same functional on a k-mesh, and lined up by the potential at its inner atoms. They are the bulk material's, and lack a thin layer's confinement, though a monolayer's are those of the lone sheet. A crystal's have r²SCAN's shift from spin–orbit coupling, which nothing else has, and a glass's lie in the tails of its bands. Against 10 measured activation energies of H₂'s reaction with dangling bonds and of the H's loss, with zero-point terms, HSE06 was 0.35 eV off on average (16% of their size). That missed our marks, but beat predicting no change between like cases. The others' mean misses were: HISS 0.36 eV (17%), r²SCAN 0.39 eV (18%). At the Si and Ge of a channel, its barriers counted from H₂ in the gas were on average 0.33 eV too low (21%), and its energies to free an H atom 0.48 eV too high (18%). Some of the measured barriers count from H₂ dissolved in the oxide, which could move that first error by 0.1 eV (6%) either way. Those are all in Si, SiGe, SiC or SiO₂, and no other material's, passivant's or step's energy was checked. r²SCAN's anharmonic X–H stretches were on average 2.6% from 12 measured ones, some of them on free surfaces. That failed our check, as it did no better between like cases than predicting no change. Against 10 measured levels of dangling bonds at Si and SiC under SiO₂, HSE06 was 0.58 eV off on average (28% of the gap). That failed our check, as it did no better between like cases than predicting no change. On Si its +1/0 levels were on average 0.31 eV too low (28%), and its 0/−1 levels 0.13 eV too high (12%). On SiC those of a C adatom over a second-layer C, which may not be the measured centre, were 2.01 eV too high (62%). Against 46 measured levels of main-group defects in bulk crystals, placed in the middle of such stacks' channels, HSE06 gave a value for 43, and was 0.13 eV off on average (7% of the gap). That missed our marks, but beat predicting no change between like cases. Against 24 measured levels of transition metals placed likewise, HSE06 was 0.18 eV off on average (13% of the gap). That passed our check. Against 9 measured levels in insulators, which are less surely assigned, HSE06 gave a value for 7, and was 0.54 eV off on average (8% of the insulator's calculated gap), mostly too low. That missed our marks, but beat predicting no change between like cases. Against 36 measured valence offsets at insulators, HSE06 was 0.73 eV off on average (36% of their size), mostly too low. That missed our marks, but beat predicting no change between like cases. HSE06's isotropic hyperfine couplings were a median of 22% from 9 measured ones. That missed our marks, but beat predicting no change between like cases. For Al₂O₃ on As-terminated In₀.₅Ga₀.₅As(001), the HSE06 barrier for holes from In₀.₅Ga₀.₅As into amorphous Al₂O₃, as a mean over its interfaces, is 1.17 eV (44%) over one laboratory's measurement. For Al₂O₃ on As-terminated In₀.₅Ga₀.₅As(001), the HSE06 barrier for electrons from the valence edge of In₀.₅Ga₀.₅As into amorphous Al₂O₃, as a mean over its interfaces, is 1.76 eV (52%) under the median of 2 laboratories' measurements. On Al₂O₃ on As-terminated In₀.₅Ga₀.₅As(001): Its faces' As was allowed to bond to the film's metal but not to O, which sets a large dipole. Seven As atoms there are threefold. In HSE06 the film's bands, and probably its defects' levels with them, lie 1.7 eV lower against the channel than on a cation-terminated (001) face, and the barrier for electrons is 1.1 eV in place of 2.8. Measured barriers are nearer the latter."], "members": [{"member": "a dangling bond on As, backed by one As, one Ga and one In, at H105, 0.9 Å into the In₀.₅Ga₀.₅As from interface 1, the upper As-terminated (001) face of In₀.₅Ga₀.₅As under Al₂O₃", "note": "Bare: In r²SCAN the search found a lower electronic state for charge +1, whose energy is given without a relaxation of its own. With the passivant: In HSE06's charge −2 the stack has rebonded well beyond the defect, and an atom over 5 Å away has moved by over 1 Å. Its energy and levels include that rearrangement."}, {"member": "a dangling bond on As, backed by one As, one Ga and one In, at H108, 1.3 Å into the In₀.₅Ga₀.₅As from interface 2, the lower As-terminated (001) face of In₀.₅Ga₀.₅As under Al₂O₃", "note": "Bare: In HSE06's charge +1 every held start rebonded, so that the defect left the site at which it was made, or spread into the glass. A level to a charge that stayed includes that rearrangement, which needn't be undone when the carrier returns.", "HSE06": 0.74, "HISS": 0.85, "TASK": 0.46, "r²SCAN": 0.46}]}, {"quantity": "the level −1/−2 with the passivant, in eV over the valence edge of In₀.₅Ga₀.₅As", "methods_and_checks": ["Plane-wave PAW DFT, with waves that fade out about a cutoff of 510 eV and end at 561, the one k-point (¼, ¼, ¼) and 0.01 eV of Gaussian smearing. The meta-GGA r²SCAN and the screened hybrid HSE06 each relaxed all the atoms, at a fixed lattice. The learned potential PET-MAD proposed the forms. Each defect is in its lowest held charge, and a group such as OH is whole unless a note says otherwise. A layer's band edges are calculated apart, in the same functional on a k-mesh, and lined up by the potential at its inner atoms. They are the bulk material's, and lack a thin layer's confinement, though a monolayer's are those of the lone sheet. A crystal's have r²SCAN's shift from spin–orbit coupling, which nothing else has, and a glass's lie in the tails of its bands. Against 10 measured activation energies of H₂'s reaction with dangling bonds and of the H's loss, with zero-point terms, HSE06 was 0.35 eV off on average (16% of their size). That missed our marks, but beat predicting no change between like cases. The others' mean misses were: HISS 0.36 eV (17%), r²SCAN 0.39 eV (18%). At the Si and Ge of a channel, its barriers counted from H₂ in the gas were on average 0.33 eV too low (21%), and its energies to free an H atom 0.48 eV too high (18%). Some of the measured barriers count from H₂ dissolved in the oxide, which could move that first error by 0.1 eV (6%) either way. Those are all in Si, SiGe, SiC or SiO₂, and no other material's, passivant's or step's energy was checked. r²SCAN's anharmonic X–H stretches were on average 2.6% from 12 measured ones, some of them on free surfaces. That failed our check, as it did no better between like cases than predicting no change. Against 10 measured levels of dangling bonds at Si and SiC under SiO₂, HSE06 was 0.58 eV off on average (28% of the gap). That failed our check, as it did no better between like cases than predicting no change. On Si its +1/0 levels were on average 0.31 eV too low (28%), and its 0/−1 levels 0.13 eV too high (12%). On SiC those of a C adatom over a second-layer C, which may not be the measured centre, were 2.01 eV too high (62%). Against 46 measured levels of main-group defects in bulk crystals, placed in the middle of such stacks' channels, HSE06 gave a value for 43, and was 0.13 eV off on average (7% of the gap). That missed our marks, but beat predicting no change between like cases. Against 24 measured levels of transition metals placed likewise, HSE06 was 0.18 eV off on average (13% of the gap). That passed our check. Against 9 measured levels in insulators, which are less surely assigned, HSE06 gave a value for 7, and was 0.54 eV off on average (8% of the insulator's calculated gap), mostly too low. That missed our marks, but beat predicting no change between like cases. Against 36 measured valence offsets at insulators, HSE06 was 0.73 eV off on average (36% of their size), mostly too low. That missed our marks, but beat predicting no change between like cases. HSE06's isotropic hyperfine couplings were a median of 22% from 9 measured ones. That missed our marks, but beat predicting no change between like cases. For Al₂O₃ on As-terminated In₀.₅Ga₀.₅As(001), the HSE06 barrier for holes from In₀.₅Ga₀.₅As into amorphous Al₂O₃, as a mean over its interfaces, is 1.17 eV (44%) over one laboratory's measurement. For Al₂O₃ on As-terminated In₀.₅Ga₀.₅As(001), the HSE06 barrier for electrons from the valence edge of In₀.₅Ga₀.₅As into amorphous Al₂O₃, as a mean over its interfaces, is 1.76 eV (52%) under the median of 2 laboratories' measurements. On Al₂O₃ on As-terminated In₀.₅Ga₀.₅As(001): Its faces' As was allowed to bond to the film's metal but not to O, which sets a large dipole. Seven As atoms there are threefold. In HSE06 the film's bands, and probably its defects' levels with them, lie 1.7 eV lower against the channel than on a cation-terminated (001) face, and the barrier for electrons is 1.1 eV in place of 2.8. Measured barriers are nearer the latter."], "members": [{"member": "a dangling bond on As, backed by one As, one Ga and one In, at H105, 0.9 Å into the In₀.₅Ga₀.₅As from interface 1, the upper As-terminated (001) face of In₀.₅Ga₀.₅As under Al₂O₃", "note": "In HSE06 these two charges are never the lowest together. Bare: In r²SCAN the search found a lower electronic state for charge +1, whose energy is given without a relaxation of its own. With the passivant: In HSE06's charge −2 the stack has rebonded well beyond the defect, and an atom over 5 Å away has moved by over 1 Å. Its energy and levels include that rearrangement.", "HSE06": 0.0}, {"member": "a dangling bond on As, backed by one As, one Ga and one In, at H108, 1.3 Å into the In₀.₅Ga₀.₅As from interface 2, the lower As-terminated (001) face of In₀.₅Ga₀.₅As under Al₂O₃", "note": "In HSE06 these two charges are never the lowest together. Bare: In HSE06's charge +1 every held start rebonded, so that the defect left the site at which it was made, or spread into the glass. A level to a charge that stayed includes that rearrangement, which needn't be undone when the carrier returns.", "HSE06": 0.62, "HISS": 0.8, "TASK": 0.43, "r²SCAN": 0.4}]}]}